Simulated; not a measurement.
{"material": "amorphous ScYO₃ on 4H-SiC", "family": "amorphous insulators on GaN and silicon carbide", "design": {"channel": "4H-SiC", "host": "Y", "guest": "Sc", "share": 0.5, "nitrogen": 0}, "what": "one cell of amorphous ScYO₃", "formula": "Sc20Y20O60", "method": "Quenched from the melt with the learned potential PET-MAD, which also gave the vibrations, and relaxed with its cell in r²SCAN (our DFT code). The gap with vibrations is from one snapshot, so its difference from the gap at rest is noisy. A gap is at Γ. It passes over one filled level for every 20 anions, and up to as many empty ones that are spread over fewer than ten atoms. The optical permittivity is from r²SCAN in VASP.", "check_against_measurements": {"summary": "Barriers for holes were compared with 18 photoemission values from three groups, mostly of simple oxides on GaN. A change of insulator within one group's values was 0.63 eV off, against 1.03 eV for predicting no change, but among the metal oxides alone it was hardly better than predicting no change. Barriers for electrons failed the same check (1.6 eV off, no better than no change), and oxynitrides, the interface's own dipole and the other properties are unchecked.", "properties": {"barrier for holes": {"bar": "missed, with an error in a change of 0.63 eV, where 0.5 was allowed and predicting no change gives 1.03", "least_change_taken_as_resolved": "0.65 eV"}}, "failed": {"barrier for electrons": "an error in a change of 1.63 eV, against a bar of 0.50 and 1.60 for predicting no change"}}, "known_limit": "Against 12 measured cases on GaN and SiC, ten of this method's conduction edges were within about 0.8 eV, as often high as low. MgO's was about 3 eV too low, and that of an oxide of Al and Ti 1.5 eV too high. So a change in the barrier for electrons between insulators was no better than predicting none.", "caveats": ["By our own rule, a cell is partly crystallised if its cations' strongest Bragg peak is over half a perfect crystal's. Glassy ones have 0.15 to 0.4 of it, and some lie between.", "The hybrid's gaps of these glasses can miss those of real films by about 2 eV either way. Silica's is 9.9 eV against a measured 8.9 (Afanas'ev and Stesmans, 2000), and MgO's barriers on GaN are 2.3 eV for holes and 0.1 for electrons, against a measured 1.2 and 2.8 (Supardan and colleagues, 2019)."], "quench_ps": 13.8, "partly_crystallised": true, "density_g_cm3": 4.524, "optical_permittivity_zz": 4.069, "gap_ev": {"r2scan": 4.399, "hse06": 5.466, "dielectric_dependent_pbe0": 6.174, "dielectric_dependent_pbe0_with_vibrations": 5.952}, "cations": {"Sc": {"anions_around": 5.9, "median_bond_angstrom": 2.118}, "Y": {"anions_around": 6.45, "median_bond_angstrom": 2.302}}, "largest_force_left_ev_angstrom": 0.03, "structure_from_learned_potential": {"lattice_angstrom": [[11.024, 0.0, 0.0], [0.0, 11.024, 0.0], [0.0, 0.0, 11.024]], "sites_fractional": [["Y", 0.5254, 0.9994, 0.7531], ["Y", 0.4415, 0.4228, 0.7408], ["O", 0.0143, 0.2424, 0.0633], ["Sc", 0.1132, 0.1999, 0.2188], ["Sc", 0.3049, 0.4625, 0.1752], ["O", 0.6923, 0.884, 0.8095], ["Y", 0.7704, 0.8237, 0.999], ["Sc", 0.3122, 0.7803, 0.643], ["O", 0.58, 0.5803, 0.3646], ["O", 0.0876, 0.5986, 0.2505], ["Y", 0.4666, 0.7243, 0.2319], ["O", 0.8979, 0.1069, 0.5549], ["Y", 0.7643, 0.6641, 0.2689], ["Sc", 0.6652, 0.9543, 0.4234], ["O", 0.6398, 0.7693, 0.1471], ["O", 0.959, 0.3297, 0.2844], ["O", 0.9575, 0.528, 0.0071], ["Y", 0.8657, 0.3763, 0.1081], ["O", 0.9543, 0.8659, 0.9248], ["O", 0.2192, 0.5023, 0.0157], ["Sc", 0.5488, 0.2037, 0.5181], ["Sc", 0.4039, 0.2016, 0.2475], ["Y", 0.8508, 0.1981, 0.3798], ["O", 0.0577, 0.4066, 0.7904], ["O", 0.541, 0.0951, 0.3609], ["O", 0.4653, 0.3567, 0.162], ["O", 0.7823, 0.0217, 0.3048], ["O", 0.434, 0.5988, 0.0801], ["Sc", 0.3153, 0.6352, 0.9362], ["O", 0.5564, 0.3741, 0.9053], ["Y", 0.0536, 0.6742, 0.0803], ["O", 0.5212, 0.849, 0.3924], ["Sc", 0.7032, 0.2717, 0.8122], ["O", 0.9576, 0.8857, 0.6412], ["Sc", 0.8132, 0.9973, 0.6878], ["Sc", 0.1255, 0.5185, 0.6558], ["Y", 0.9872, 0.2433, 0.6836], ["Y", 0.4495, 0.2106, 0.9687], ["O", 0.0937, 0.6156, 0.5025], ["Sc", 0.6642, 0.0819, 0.1685], ["O", 0.4725, 0.5949, 0.8494], ["O", 0.8271, 0.3825, 0.6957], ["Y", 0.9589, 0.0708, 0.9643], ["Y", 0.156, 0.32, 0.9395], ["Sc", 0.2512, 0.0924, 0.749], ["Y", 0.2733, 0.9661, 0.07], ["O", 0.6568, 0.0369, 0.5892], ["O", 0.703, 0.497, 0.1606], ["O", 0.7435, 0.7895, 0.4305], ["O", 0.6018, 0.1336, 0.8701], ["O", 0.3661, 0.6913, 0.4932], ["O", 0.7255, 0.6252, 0.9164], ["O", 0.2004, 0.3571, 0.2987], ["O", 0.7171, 0.2494, 0.1969], ["O", 0.368, 0.0339, 0.8909], ["O", 0.4907, 0.8161, 0.6616], ["O", 0.8029, 0.3606, 0.9289], ["Y", 0.0732, 0.7978, 0.7916], ["Sc", 0.8914, 0.4999, 0.8387], ["O", 0.8973, 0.7736, 0.1599], ["O", 0.7947, 0.0118, 0.0659], ["Y", 0.6212, 0.6993, 0.7678], ["O", 0.3132, 0.8579, 0.2409], ["O", 0.1009, 0.1468, 0.8396], ["O", 0.5298, 0.5452, 0.5997], ["O", 0.5886, 0.3108, 0.6612], ["Y", 0.9107, 0.7123, 0.5364], ["Y", 0.2376, 0.2723, 0.4849], ["O", 0.2688, 0.1235, 0.3373], ["O", 0.084, 0.0036, 0.1216], ["O", 0.4051, 0.1035, 0.601], ["O", 0.6898, 0.3119, 0.4307], ["O", 0.8605, 0.5469, 0.4141], ["O", 0.1461, 0.1334, 0.5955], ["O", 0.2323, 0.6504, 0.7548], ["O", 0.3316, 0.5812, 0.3013], ["O", 0.0083, 0.8446, 0.3862], ["O", 0.2187, 0.8834, 0.5043], ["Sc", 0.0325, 0.4717, 0.3767], ["Sc", 0.573, 0.7105, 0.5053], ["O", 0.4812, 0.0821, 0.1268], ["O", 0.0619, 0.3696, 0.5334], ["O", 0.268, 0.2089, 0.0964], ["O", 0.8489, 0.1324, 0.7974], ["Sc", 0.5898, 0.524, 0.0012], ["O", 0.0197, 0.0893, 0.3413], ["Sc", 0.404, 0.5141, 0.4613], ["Sc", 0.0534, 0.992, 0.5065], ["Y", 0.1914, 0.7283, 0.3708], ["Sc", 0.9492, 0.9402, 0.2432], ["O", 0.9767, 0.6305, 0.723], ["O", 0.4415, 0.3238, 0.4097], ["O", 0.2132, 0.7777, 0.9914], ["O", 0.3195, 0.2797, 0.8251], ["Sc", 0.6109, 0.388, 0.2757], ["O", 0.7315, 0.6564, 0.6173], ["O", 0.2238, 0.9111, 0.7393], ["Y", 0.7163, 0.461, 0.5582], ["Y", 0.3683, 0.975, 0.4186], ["O", 0.2956, 0.4367, 0.5921]]}, "structure_after_r2scan": {"lattice_angstrom": [[11.054, 0.152, 0.139], [0.152, 10.814, 0.143], [0.139, 0.143, 11.175]], "sites_fractional": [["Y", 0.5242, 0.0018, 0.751], ["Y", 0.4393, 0.4252, 0.7434], ["O", 0.014, 0.2384, 0.0668], ["Sc", 0.113, 0.201, 0.222], ["Sc", 0.2956, 0.4728, 0.1804], ["O", 0.6925, 0.8841, 0.8065], ["Y", 0.7684, 0.8222, 0.9973], ["Sc", 0.3146, 0.777, 0.6436], ["O", 0.5828, 0.5785, 0.3683], ["O", 0.1052, 0.5971, 0.2428], ["Y", 0.4684, 0.7252, 0.233], ["O", 0.8969, 0.1138, 0.5537], ["Y", 0.7617, 0.6627, 0.2708], ["Sc", 0.6649, 0.9575, 0.4236], ["O", 0.6396, 0.772, 0.1446], ["O", 0.9621, 0.3333, 0.2814], ["O", 0.958, 0.5304, 0.0038], ["Y", 0.864, 0.3782, 0.1074], ["O", 0.9564, 0.8558, 0.9279], ["O", 0.2211, 0.4996, 0.0136], ["Sc", 0.5478, 0.2067, 0.5189], ["Sc", 0.4017, 0.2007, 0.247], ["Y", 0.8499, 0.2013, 0.3772], ["O", 0.056, 0.4031, 0.7889], ["O", 0.54, 0.0981, 0.3617], ["O", 0.4596, 0.3603, 0.1638], ["O", 0.7847, 0.0231, 0.3061], ["O", 0.429, 0.6074, 0.0799], ["Sc", 0.3146, 0.6366, 0.9364], ["O", 0.5565, 0.3739, 0.9064], ["Y", 0.0523, 0.6789, 0.0759], ["O", 0.5276, 0.8508, 0.3842], ["Sc", 0.7038, 0.2728, 0.815], ["O", 0.9562, 0.8864, 0.639], ["Sc", 0.8113, 0.0004, 0.6852], ["Sc", 0.1263, 0.5153, 0.6532], ["Y", 0.9874, 0.2419, 0.6846], ["Y", 0.448, 0.2069, 0.9686], ["O", 0.0956, 0.6128, 0.4981], ["Sc", 0.6668, 0.0834, 0.1723], ["O", 0.4736, 0.5988, 0.8498], ["O", 0.8246, 0.3855, 0.6994], ["Y", 0.9583, 0.0688, 0.9667], ["Y", 0.1529, 0.3203, 0.9405], ["Sc", 0.2506, 0.0903, 0.751], ["Y", 0.269, 0.9639, 0.0699], ["O", 0.6558, 0.0405, 0.586], ["O", 0.6966, 0.5007, 0.1594], ["O", 0.7451, 0.7891, 0.4287], ["O", 0.5999, 0.1318, 0.8644], ["O", 0.3712, 0.7018, 0.4877], ["O", 0.7241, 0.6225, 0.914], ["O", 0.2022, 0.3541, 0.2979], ["O", 0.7201, 0.2523, 0.2012], ["O", 0.3696, 0.0299, 0.8919], ["O", 0.4925, 0.8201, 0.6549], ["O", 0.8064, 0.3543, 0.9314], ["Y", 0.0702, 0.7961, 0.7852], ["Sc", 0.8901, 0.5003, 0.8385], ["O", 0.8946, 0.7709, 0.1637], ["O", 0.793, 0.0112, 0.0652], ["Y", 0.623, 0.7, 0.7655], ["O", 0.3144, 0.8616, 0.2436], ["O", 0.1009, 0.1442, 0.8429], ["O", 0.5276, 0.5491, 0.6024], ["O", 0.5887, 0.3107, 0.6618], ["Y", 0.9108, 0.7109, 0.5333], ["Y", 0.2424, 0.2691, 0.4883], ["O", 0.2689, 0.122, 0.344], ["O", 0.0785, 0.9912, 0.1214], ["O", 0.4007, 0.1098, 0.6015], ["O", 0.687, 0.3139, 0.4306], ["O", 0.865, 0.5463, 0.4123], ["O", 0.1445, 0.1297, 0.599], ["O", 0.2319, 0.6447, 0.7524], ["O", 0.3376, 0.5811, 0.3078], ["O", 0.0085, 0.842, 0.388], ["O", 0.2136, 0.8828, 0.5079], ["Sc", 0.0379, 0.4718, 0.3742], ["Sc", 0.5737, 0.7131, 0.5048], ["O", 0.4901, 0.0863, 0.1288], ["O", 0.0655, 0.3692, 0.5329], ["O", 0.266, 0.1948, 0.098], ["O", 0.8504, 0.1285, 0.7973], ["Sc", 0.5852, 0.5246, 0.0018], ["O", 0.0193, 0.0875, 0.3395], ["Sc", 0.4083, 0.5156, 0.4647], ["Sc", 0.0531, 0.9939, 0.5044], ["Y", 0.1927, 0.731, 0.3697], ["Sc", 0.9469, 0.9363, 0.2452], ["O", 0.9763, 0.6303, 0.7189], ["O", 0.4411, 0.3275, 0.4095], ["O", 0.2119, 0.7797, 0.9906], ["O", 0.3186, 0.281, 0.829], ["Sc", 0.6044, 0.3886, 0.2762], ["O", 0.7314, 0.6545, 0.6151], ["O", 0.2277, 0.9074, 0.7414], ["Y", 0.7152, 0.4589, 0.5586], ["Y", 0.3691, 0.9691, 0.4227], ["O", 0.2979, 0.4352, 0.5936]]}, "run_times": ["r²SCAN and HSE06 on the channel's crystal in our DFT code (8 atoms): 8 s on 16 vCPUs (Intel Xeon).", "melt, quench and vibrations of the glass with PET-MAD, 6 runs (100 atoms): 1,968 to 2,043 s each on 4 vCPUs (AMD EPYC).", "r²SCAN relaxation of the glass in our DFT code, 6 runs (100 atoms): 74 to 296 s each on 16 vCPUs (AMD EPYC).", "levels of the glass in our DFT code, once with HSE06 and twice with dielectric-dependent PBE0, 6 runs (100 atoms): 212 to 437 s each on 16 vCPUs (AMD EPYC, Intel Xeon).", "melt and quench of the insulator on the channel with PET-MAD, 10 runs (275 atoms): 1,069 to 1,766 s each on 16 vCPUs (AMD EPYC).", "r²SCAN relaxation of the stack in our DFT code, 10 runs (371 atoms): 182 to 312 s each on 16 vCPUs (AMD EPYC, Intel Xeon)."]}